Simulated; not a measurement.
{"formula": "Sr5Rh2Zn5", "space_group": "C2/m", "property": "optical response and colour of a metal", "method": {"name": "r²SCAN", "program": "dft", "known_error": "In our tests on 21 metals, its reflectance near 633 nm missed the measured one by 4 percentage points in the median, but by 19 to 28 in copper, TiN and AuAl₂, and in an earlier test by 38 in VN."}, "notes": ["The spectrum is that of independent particles, without local fields or spin–orbit coupling. The free electrons' damping isn't calculated, but taken as 0.1 eV. The transitions between bands are smeared by 0.1 eV, and their lifetimes, which would smooth peaks and dips, are left out.", "A reflectance is a flat surface's at normal incidence, and the colour is that of its mirror reflection in daylight. They and ε are means over polarisations. The film is free-standing and has that mean ε, and the sunlight is AM1.5G. The sphere is far smaller than the wavelength, and a value for a range is a mean over photon energy.", "The lowest plasmon is taken as the first energy at which ε₁ rises through zero with an ε₂ under 2, or under 5 if that zero is sharp. The strongest peak of energy loss can lie far higher. Over 8 eV ε₁ often grazes zero, so the plasmon can be many eV wide, and another zero could have counted. Its energy hasn't been tested against measurement."], "structure": {"cell": {"a": 16.401, "b": 4.258, "c": 12.076, "beta": 129.5}, "sites": [["Sr", "2a", 0, 0, 0], ["Sr", "4i", 0.3035, 0, 0.4212], ["Sr", "4i", 0.3835, 0, 0.1839], ["Rh", "4i", 0.3885, 0, 0.7413], ["Zn", "2c", 0, 0, 0.5], ["Zn", "4i", 0.0691, 0, 0.3201], ["Zn", "4i", 0.2948, 0, 0.8403]], "relaxed_in": "r²SCAN", "starting_structure": "a calculated one from the Alexandria database"}, "values": {"unscreened_plasma_energy_of_free_electrons_eV": 3.02, "least_unscreened_plasma_energy_over_polarisations_eV": 2.33, "polarisation_of_plasmon_and_onset": "in the direction in which the crystal conducts best", "lowest_plasmon_eV": 9.96, "interband_onset_eV": null, "reflectance_percent": {"450 nm": 52, "550 nm": 53, "633 nm": 54, "650 nm": 54}, "permittivity_at_633_nm": {"ε1": -4.5, "ε2": 12}, "interband_ε2": {"0.5 eV": 65, "0.75 eV": 43, "1 eV": 29, "1.25 eV": 21, "1.5 eV": 16, "2 eV": 12, "3 eV": 7.4, "5 eV": 2.7}, "plasmonic_quality_−ε1/ε2_at_633_nm": 0.38, "colour_CIELAB": {"L*": 78, "a*": 0, "b*": 1, "C*": 2}, "sunlight_absorbed_by_an_opaque_piece_percent": 40, "daylight_through_a_10_nm_film_percent": 36, "width_of_hyperbolic_range_eV": 0.0, "absorption_of_a_small_sphere_in_water_um2_per_um3": {"400 to 700 nm": 27, "700 to 1350 nm": 7.6}, "mean_interband_ε2_from_800_to_2500_nm": 32}, "ground_state": {"method": "r²SCAN", "program": "dft", "energy_above_hull_meV_per_atom": 48, "magnetic_order": "none"}, "notes_on_the_results": {"notes": ["The free electrons' plasma energy is 3.02 eV (3.5 perpendicular to the bc plane, 3.1 along b and 2.3 along c). The plasmon is given for light polarised in the direction in which the crystal conducts best. That polarisation's ε₁ first rises through zero at 5.51 eV, but with an ε₂ of 2.6 that is too damped to count as a plasmon. With such a loss a zero counts only if its width is under a fifth of its energy, and this one's width is 3.71 eV. The lowest zero that is sharp, or has little loss, is the plasmon at 9.96 eV.", "For light polarised in the direction in which the crystal conducts best, the ε₂ of the transitions between bands is already over 1 at 0.3 eV, the lowest energy that is looked at, so no onset is given. A clear window, in which it stays under 1 just above the plasmon, is looked for only where the plasmon lies under 5 eV.", "At 633 nm, by axis, ε is −7.4 + 15i along b, −6.5 + 11i at 24° from a and 0.46 + 10i at 63° from c. Depending on the polarisation, the reflectance runs from 42 to 61%, a contrast of 19 points.", "Between 0.5 and 5 eV, a small sphere of it in water absorbs with its most prominent peak at 4.72 eV, where its cross-section for each volume is 121 μm² per μm³ and ε is −2.6 + 2.6i for the polarisation that absorbs most. The sphere's plasmon needs ε₁ near −3.5 and a small ε₂.", "From 6.72 eV to 8 eV, the highest that is looked at, ε₁ is negative for one polarisation and positive for another, and that is the widest of several such stretches. But to count as hyperbolic it has to be larger in size than ε₂ in both, and no such range is 0.05 eV wide. Within that stretch it comes nearest at 7.40 eV, where ε is −0.13 + 1.9i at 4° from a and 0.24 + 1.8i along b."]}, "run_times": {"this_property": ["r²SCAN single point with independent-particle optics (12 atoms, 180 k-points, 90-point k-mesh for the optics, 198 bands, k·p interpolation between the k-points): 55 s on 16 vCPUs (AMD EPYC)."]}}